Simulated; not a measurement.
{"material": "amorphous Nb₇₈Ga₁₅Si₇ oxide", "nominal_atomic_percent": {"Ga": 4.52, "Nb": 23.53, "O": 69.83, "Si": 2.11}, "how_its_cells_were_made": "The learned potential PET-MAD-S 1.6 cooled 6 melts of about 100 atoms (starting temperature 3500 to 3800 K) at 76 to 83 K/ps, with its pressure corrected to DFT's, to 45% of their starting temperature, and then to 300 K in a few ps. VASP, in r²SCAN+rVV10 without spin, then relaxed each glass's atoms and volume at 0 K. Springs kept the hot anions from pairing. So fast a quench leaves more disorder than a real glass has, and the composition may really crystallise or unmix.", "cell": "Number 1 of 6. One cell's values scatter about the glass's.", "atoms_in_the_cell": {"Ga": 5, "Nb": 23, "O": 69, "Si": 2}, "structure": {"method": "A learned potential's quench, last relaxed in r²SCAN+rVV10 by our DFT code.", "cubic_cell_side_angstrom": 11.319, "positions_angstrom": {"Ga": [[10.67, 10.55, 5.74], [9.46, 6.8, 7.55], [4.88, 9.33, 11.3], [1.97, 6.84, 4.31], [9.21, 11.14, 1.85]], "Nb": [[11.1, 1.58, 8.26], [2.95, 3.84, 10.44], [7.4, 2.88, 3.13], [9.01, 5.16, 4.81], [10.05, 1.93, 11.18], [8.59, 6.08, 1.57], [7.94, 3.75, 7.86], [2.92, 0.1, 9.55], [2.58, 10.89, 6.44], [2.16, 1.68, 3.57], [6.65, 0.15, 10.96], [5.1, 1.95, 5.96], [8.06, 0.46, 7.45], [1.21, 8.02, 7.52], [8.12, 8.13, 10.1], [0.76, 4.33, 1.89], [6.56, 3.64, 11.02], [2.01, 9.54, 1.96], [8.56, 8.35, 3.96], [5.74, 9.77, 5.68], [4.99, 7.46, 8.58], [11.14, 10.01, 10.68], [3.42, 5.25, 6.82]], "O": [[8.98, 6.84, 11.16], [7.31, 10.27, 6.68], [11.23, 6.83, 8.0], [8.99, 2.24, 8.22], [6.67, 7.06, 9.37], [9.01, 5.15, 8.27], [2.1, 11.31, 2.65], [3.95, 0.84, 7.05], [2.11, 2.82, 2.06], [8.31, 0.63, 0.43], [6.72, 8.66, 4.52], [1.46, 5.57, 3.07], [8.86, 8.28, 8.42], [6.49, 2.81, 1.6], [9.36, 3.08, 4.12], [3.76, 1.96, 4.32], [10.85, 2.78, 1.25], [1.93, 8.42, 3.38], [3.45, 6.16, 5.22], [6.71, 9.3, 10.72], [5.74, 10.78, 1.06], [3.59, 9.06, 1.24], [7.19, 5.14, 0.67], [9.38, 9.45, 10.91], [9.48, 6.67, 3.55], [7.64, 7.5, 2.2], [10.52, 0.41, 9.82], [6.22, 2.71, 4.45], [9.61, 9.15, 5.26], [8.47, 1.13, 3.03], [4.42, 3.61, 6.43], [6.62, 4.06, 9.14], [3.72, 9.78, 5.48], [7.81, 4.25, 6.03], [5.05, 5.8, 7.66], [2.86, 7.12, 7.82], [8.52, 3.02, 10.94], [11.18, 2.74, 9.75], [0.87, 9.82, 6.49], [10.73, 0.23, 0.95], [4.61, 10.86, 10.08], [1.6, 4.68, 0.24], [1.85, 10.83, 10.86], [4.65, 4.21, 11.09], [8.45, 1.16, 5.63], [1.07, 7.39, 5.79], [1.69, 0.74, 5.32], [10.74, 4.9, 5.46], [8.66, 6.7, 5.88], [4.23, 7.99, 10.17], [0.53, 9.03, 0.91], [0.38, 9.13, 9.19], [6.59, 1.9, 7.21], [7.84, 4.79, 3.2], [0.81, 3.07, 4.18], [5.98, 1.84, 10.58], [2.88, 4.59, 8.83], [5.68, 0.17, 5.07], [10.03, 0.04, 7.33], [2.74, 9.99, 8.22], [10.64, 0.44, 4.34], [7.52, 11.29, 9.15], [1.77, 4.33, 6.37], [2.96, 2.01, 10.1], [5.33, 8.8, 7.35], [1.48, 0.88, 8.14], [8.99, 9.62, 2.73], [11.14, 2.6, 6.64], [10.37, 5.2, 1.71]], "Si": [[0.5, 3.68, 5.65], [9.39, 1.45, 4.4]]}}, "density": {"method": "The volume that VASP's r²SCAN+rVV10 gave after the learned potential's quench.", "known_error": "It was 4% from the measured density (root mean square) in 45 oxide glasses and dense films.", "g_per_cm3": 4.17}, "thermal_conductivity": {"method": "Calculated by the harmonic theory of Allen and Feldman, in r²SCAN+rVV10 without spin, by our plane-wave PAW DFT code. That relaxed the cell's atoms again at its volume, to 0.003 eV/Å, and found its force constants by perturbation theory, at 500 eV and Γ. They were interpolated to 4×4×4 wavevectors, with the long-ranged forces of the Born charges. A mode's diffusivity sums its couplings to the others by the heat flux, and we gave that sum's delta function a Gaussian's standard deviation of 1.1 meV, which is four spacings of the lower half of the modes. The modes have Bose–Einstein statistics, and the structure is frozen at every temperature. Anharmonicity, the long free paths of sound waves, any electrons' heat and a film's interfaces are left out.", "known_error": "It usually reads low, and it failed its check on films. For about 55 bulk oxide glasses at room temperature, it gave a median 0.8 of the measured value, and 0.65 to 1.1 for eight in ten. About a quarter of those were measured as diffusivities, which we multiplied by our own heat capacities. For 19 oxide and nitride films the median was 0.8 too, but that range was 0.5 to 1.6, and it predicted the changes between one laboratory's films no better than assuming none. In–Zn and In–Ga–Zn oxides read 0.45 to 0.75, and no oxide of Hf or Zr could be checked. Other temperatures are nearly unchecked, and the cold values can be much lower still, as Si₃N₄'s was at 100 K.", "cautions": ["Some of these results are doubtful; see the notes after them."], "at_300_k_w_per_m_k": 0.737, "along_x_y_and_z_at_300_k_w_per_m_k": [0.731, 0.734, 0.746], "by_temperature_w_per_m_k": {"100 K": 0.398, "150 K": 0.531, "200 K": 0.622, "250 K": 0.688, "300 K": 0.737, "400 K": 0.802, "500 K": 0.841, "600 K": 0.865}, "notes_on_the_results": {"cautions": ["In this cell, some interpolated modes away from Γ are imaginary, and are left out."]}}, "dielectric_response": {"method": "Perturbation theory in r²SCAN+rVV10 by our DFT code, on a shifted 2×2×2 mesh, with the ions' part from the harmonic modes at Γ. One soft mode can dominate that part in a cell.", "known_error": "These weren't themselves checked against measurements. In 356 oxide cells both constants were a median 2% above those of a method in VASP, whose static constant erred by about 25% against measured oxides. That one was 1.6 to 1.8 times too high for five of nine films with much La or Zr, and only 0.4 to 0.6 of the four highest measured constants, those of Nb₂O₅, SrTa₂O₆, LaLuO₃ and a bismuth borate.", "electronic_dielectric_constant": 4.14, "static_dielectric_constant": 21.4, "mean_born_charges_e": {"Ga": 3.52, "Nb": 6.09, "O": -2.4, "Si": 3.89}}, "run_times": ["r²SCAN+rVV10 relaxation, perturbation theory with a field and Allen–Feldman sums in our DFT code (99 atoms): 641 s on 16 vCPUs (AMD EPYC)."]}